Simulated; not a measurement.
{"formula": "Hf4PdN2", "space_group": "Cmcm", "property": "orbital make-up of the electronic states", "method": {"name": "r²SCAN, with Löwdin's projections of the states", "program": "our DFT code", "known_error": "In our tests on 61 crystals, our DFT code and VASP agreed within 0.05 eV on a centre and 1 point on a share nine times in ten, but another choice of orbitals often changes a share by 10 to 60% of itself, and typically moves a centre by 0.1 eV, or by 0.3 for an early metal's d and 0.7 for a metal's p."}, "notes": ["Our DFT code projects the states on free atoms' orbitals, made orthogonal by Löwdin's method, and our own script averages over energy, so counts and shares are approximate.", "A shell's centre is the mean energy of the middle 80% of its filled states, over all its element's atoms, and its marks are the means around their 10% and 90% points. Its count includes its share of the bonds, so a formally empty shell has one too.", "What a shell has below the lowest energy that is counted, as in the 2s bands of N, O and F, is left out, so its count can be short.", "Energies are from the Fermi level, and states are counted down to −12 eV. A shell may have gaps between its marks, so its centre is a mean and needn't be a level. Weight in a distant band can pull a mark far out, and the centre too.", "Densities of states are of both spins, and are converged to about 5%, except beside narrow peaks and in dips. Those at the Fermi level are averaged over about 0.1 eV, so beside a steep edge they take in its tail.", "The rest of the states lies in shells that aren't named, such as most elements' outer s, or in no orbital, as between the atoms. Most metals' empty p shells aren't projected on, so their neighbours' counts and shares take in part of that weight.", "These states are calculated without spin–orbit coupling, which would split Hf 5d."], "structure": {"cell": {"a": 3.289, "b": 11.049, "c": 11.644}, "sites": [["Hf", "4a", 0, 0, 0], ["Hf", "4c", 0, 0.4227, 0.25], ["Hf", "8f", 0, 0.2632, 0.6078], ["Pd", "4c", 0, 0.1117, 0.25], ["N", "8f", 0, 0.3664, 0.0595]], "relaxed_in": "r²SCAN", "starting_structure": "a calculated one from the Alexandria database"}, "values": {"filled_shells": {"Hf 5d": {"electrons_per_atom": 2.7, "centre_eV": -2.84, "lower_mark_eV": -6.1, "upper_mark_eV": -0.5}, "Pd 4d": {"electrons_per_atom": 9.1, "centre_eV": -4.21, "lower_mark_eV": -5.0, "upper_mark_eV": -3.0}, "N 2p": {"electrons_per_atom": 4.1, "centre_eV": -5.28, "lower_mark_eV": -6.7, "upper_mark_eV": -3.5}}, "states_at_the_fermi_level_per_eV_per_atom": 0.45, "mean_states_per_eV_per_atom_in_ranges_from_the_fermi_level": {"−1.5 to 0 eV": 0.54, "−0.3 to 0 eV": 0.41, "0 to 0.3 eV": 0.47, "0 to 1.5 eV": 0.38}, "shares_at_the_fermi_level_percent": {"Hf 5d": 75, "Pd 4d": 10, "N 2p": 6, "the rest": 9}, "states_at_the_fermi_level_per_eV_per_atom_of_its_element": {"Hf 5d": 0.6, "Pd 4d": 0.32, "N 2p": 0.093}}, "ground_state": {"method": "r²SCAN", "program": "our DFT code", "energy_above_hull_meV_per_atom": 27, "magnetic_order": "none"}, "notes_on_the_results": {"notes": ["Within 1.5 eV of the Fermi level the density of states, per eV and atom and averaged over about 0.1 eV, is highest (0.84) at −1.35 eV. It stays above half of that from −1.88 to −0.88 eV, which reaches beyond those 1.5 eV. Within 1.5 eV of the Fermi level it is lowest (0.25) at +0.55 eV."]}, "run_times": {"this_property": ["Our DFT code, r²SCAN single point with density of states (14 atoms, 363 k-points, 2,646-point k-mesh for the density of states): 72 s on 16 vCPUs (AMD EPYC)."]}}